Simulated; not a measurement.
{"material": "amorphous Al₄₁Sr₂₃Lu₁₉Hf₁₇ oxynitride with 35% N", "family": "amorphous high-κ oxides", "design": {"base": "Al", "second": "Sr", "second_percent": 23, "third": "Lu", "third_percent": 19, "fourth": "Hf", "fourth_percent": 17, "nitrogen": 35}, "nominal_atomic_percent": {"Al": 18.21, "Hf": 7.55, "Lu": 8.44, "N": 19.45, "O": 36.12, "Sr": 10.22}, "method": "One cell of this glass, which learned potentials quenched from the melt and DFT then relaxed. One cell's values scatter about the glass's. Springs kept the hot anions from pairing. So fast a quench leaves more disorder than a real glass has, and the composition may really crystallise or unmix. VASP then calculated the cells in r²SCAN+rVV10 at one k-point, without spin. A cell counts as relaxed if no force is over 0.15 eV/Å. A learned potential proposes how the ions follow a strain or a field, and directions in which it slides are pinned. That can leave one cell's modulus a fifth too high. The moduli are Voigt's averages, an upper bound. Neighbours are counted within 1.32 times the cation's usual distance to its three nearest anions, and their means are over the cations. The mean bond length averages each kind of bond's median. The formation energy is from the elements' crystals and molecules, whose runs had their own cutoff and k-meshes, with no correction. The electrons' responses are plain r²SCAN's. The spectrum is of independent electrons on a finer mesh, with the empty bands raised by HSE06's shift. Tauc's line is fitted where α is 30,000 to 200,000 per cm, and no gap is given where it ends well below the cells' lowest transitions. The index is at 633 nm, from ε∞ in a finite field, with that spectrum's dispersion.", "check_against_measurements": {"summary": "Against measurements on dense films and bulk glasses of oxides and oxynitrides, this method's mean error, and its root-mean-square error in a change, were: density 1% low and 5% (45 cases); Young's modulus 18% low and 21% (29 cases); index 1% high and 3% (34 cases); dielectric constant κ 3% low and 37% (76 cases); Tauc gap 13% low and 23% (31 cases, and 1 with no value). Over amorphous materials of all sorts, they were 1% high and 2% for 50 bond lengths, and 1% high and 13% for 53 coordination numbers. No formation energy or thermal conductivity was compared.", "properties": {"density": {"bar": "met", "least_change_taken_as_resolved": "12%"}, "Young's modulus": {"bar": "missed, with an error in a change of 21% (23% among films), against a bar of 11% and 64% for predicting no change", "least_change_taken_as_resolved": "26%"}, "refractive index": {"bar": "missed, with an error in a change of 4.1% among films, against a bar of 3.5% and 19% for predicting no change", "least_change_taken_as_resolved": "7%"}, "dielectric constant κ": {"bar": "missed, with an error in a change of 37% (45% among films), against a bar of 15% and 90% for predicting no change", "least_change_taken_as_resolved": "57%"}, "Tauc gap": {"bar": "missed, with an error in a change of 23%, against a bar of 9% and 39% for predicting no change", "least_change_taken_as_resolved": "26%"}, "mean bond length": {"bar": "missed, with an error in a change of 2.7% among films, against a bar of 2% and 22% for predicting no change", "least_change_taken_as_resolved": "4%"}, "mean coordination number": {"bar": "missed, with an error in a change of 13% (15% among films), against a bar of 10% and 69% for predicting no change", "least_change_taken_as_resolved": "17%"}}}, "atoms_in_the_cell": {"Al": 18, "Hf": 7, "Lu": 9, "N": 19, "O": 36, "Sr": 10}, "density_g_per_cm3": 5.929, "youngs_modulus_gpa": 117.287, "mean_coordination": 5.114, "mean_bond_length_angstrom": 2.208, "formation_energy_ev_per_atom": -2.693, "static_dielectric_constant": 11.601, "refractive_index": 2.01, "tauc_gap_ev": 3.948, "bulk_modulus_gpa": 89.473, "shear_modulus_gpa": 45.761, "electronic_dielectric_constant": 3.876, "hse06_gap_between_levels_at_gamma_ev": 3.289, "failures": [], "structure_from_the_learned_potential": {"cubic_cell_side_angstrom": 11.248, "positions_angstrom": {"Al": [[2.138, 4.416, 9.609], [3.143, 4.752, 6.671], [8.586, 3.682, 8.982], [7.949, 5.049, 0.448], [9.796, 6.903, 5.378], [10.323, 0.479, 4.343], [2.728, 1.595, 11.0], [5.315, 4.701, 9.611], [0.708, 10.881, 6.152], [2.836, 1.743, 5.198], [5.985, 3.909, 6.982], [2.249, 4.237, 3.407], [0.426, 8.768, 3.566], [0.949, 2.367, 2.55], [9.899, 9.021, 7.665], [3.058, 8.464, 1.502], [4.134, 2.006, 2.504], [9.241, 8.306, 1.625]], "Hf": [[8.792, 10.918, 10.472], [5.154, 7.426, 7.244], [6.512, 10.157, 8.064], [7.743, 9.55, 4.896], [8.376, 4.35, 5.51], [7.401, 6.752, 2.82], [4.894, 4.73, 4.419]], "Lu": [[4.709, 5.301, 1.183], [6.154, 1.122, 4.932], [2.126, 7.17, 5.029], [0.874, 10.136, 9.605], [9.94, 4.796, 2.786], [6.5, 1.898, 11.085], [10.925, 5.686, 8.543], [4.375, 10.388, 10.546], [8.398, 1.868, 2.644]], "N": [[0.74, 4.238, 2.323], [8.533, 5.948, 4.331], [0.289, 9.837, 7.566], [3.96, 3.884, 2.705], [9.145, 6.421, 1.481], [4.93, 5.38, 6.517], [2.233, 8.369, 3.156], [1.904, 5.22, 7.93], [6.471, 3.472, 5.173], [8.55, 10.104, 8.489], [2.337, 1.582, 1.541], [6.574, 8.63, 6.591], [2.76, 5.187, 4.867], [4.152, 1.214, 4.153], [0.297, 10.366, 4.371], [8.441, 0.318, 4.415], [6.182, 0.553, 7.011], [8.013, 8.629, 3.05], [10.728, 0.105, 10.615]], "O": [[1.941, 2.709, 9.888], [9.47, 3.26, 4.344], [5.937, 1.702, 2.035], [2.549, 0.101, 9.917], [5.493, 6.212, 3.318], [5.299, 3.366, 8.49], [0.778, 5.279, 10.362], [8.624, 3.695, 1.465], [4.406, 9.553, 1.21], [10.871, 8.699, 2.0], [0.019, 7.246, 4.469], [4.47, 1.422, 10.76], [2.336, 0.371, 6.207], [10.084, 5.47, 6.425], [6.305, 4.109, 11.002], [8.573, 9.191, 0.25], [4.796, 9.033, 8.846], [3.51, 8.05, 6.313], [6.655, 6.269, 0.92], [7.712, 4.043, 7.496], [3.716, 4.848, 10.369], [6.019, 10.259, 4.235], [1.632, 2.614, 4.199], [10.855, 1.118, 5.952], [10.666, 1.41, 2.732], [9.308, 8.462, 6.02], [8.694, 5.069, 10.063], [8.284, 2.08, 9.67], [1.974, 8.901, 11.232], [10.035, 7.577, 8.711], [3.355, 6.835, 0.918], [3.101, 2.971, 6.468], [6.441, 10.931, 10.201], [10.265, 3.519, 8.429], [8.157, 0.766, 0.884], [5.626, 6.368, 9.073]], "Sr": [[7.85, 7.486, 9.826], [0.779, 6.579, 1.068], [10.807, 2.659, 10.721], [0.721, 10.789, 1.501], [3.863, 1.402, 8.118], [3.14, 7.221, 9.729], [0.406, 3.375, 6.301], [3.705, 10.015, 4.678], [6.563, 10.326, 1.861], [8.852, 1.101, 7.301]]}}, "structure_relaxed_by_dft": {"cubic_cell_side_angstrom": 11.209, "positions_angstrom": {"Al": [[2.129, 4.382, 9.561], [3.142, 4.746, 6.647], [8.557, 3.651, 8.953], [7.962, 5.077, 0.44], [9.714, 6.893, 5.354], [10.274, 0.491, 4.299], [2.699, 1.581, 10.952], [5.295, 4.662, 9.567], [0.705, 10.857, 6.092], [2.829, 1.734, 5.162], [5.947, 3.854, 6.956], [2.255, 4.224, 3.379], [0.403, 8.716, 3.53], [0.927, 2.366, 2.543], [9.865, 9.014, 7.649], [3.054, 8.405, 1.527], [4.121, 1.989, 2.472], [9.225, 8.291, 1.587]], "Hf": [[8.771, 10.916, 10.426], [5.148, 7.388, 7.223], [6.47, 10.139, 8.068], [7.741, 9.536, 4.89], [8.334, 4.351, 5.522], [7.386, 6.762, 2.786], [4.891, 4.708, 4.39]], "Lu": [[4.724, 5.269, 1.163], [6.13, 1.102, 4.925], [2.067, 7.137, 5.057], [0.864, 10.057, 9.565], [9.912, 4.799, 2.815], [6.479, 1.896, 11.049], [10.859, 5.655, 8.54], [4.332, 10.319, 10.55], [8.292, 1.905, 2.648]], "N": [[0.736, 4.233, 2.316], [8.451, 5.944, 4.332], [0.279, 9.837, 7.513], [3.957, 3.858, 2.69], [9.12, 6.408, 1.469], [4.927, 5.345, 6.491], [2.209, 8.316, 3.168], [1.896, 5.225, 7.902], [6.453, 3.438, 5.151], [8.519, 10.102, 8.438], [2.307, 1.585, 1.528], [6.564, 8.61, 6.591], [2.763, 5.176, 4.838], [4.132, 1.179, 4.106], [0.27, 10.317, 4.325], [8.4, 0.332, 4.426], [6.122, 0.572, 7.018], [8.041, 8.624, 3.046], [10.71, 0.121, 10.57]], "O": [[1.935, 2.675, 9.811], [9.444, 3.27, 4.36], [5.963, 1.727, 2.056], [2.524, 0.089, 9.883], [5.493, 6.168, 3.252], [5.255, 3.319, 8.464], [0.762, 5.194, 10.35], [8.576, 3.715, 1.469], [4.398, 9.505, 1.278], [10.862, 8.665, 1.936], [11.159, 7.179, 4.392], [4.44, 1.397, 10.787], [2.336, 0.362, 6.168], [10.024, 5.489, 6.424], [6.31, 4.105, 10.948], [8.529, 9.17, 0.233], [4.788, 8.967, 8.841], [3.492, 8.003, 6.324], [6.654, 6.298, 0.859], [7.658, 4.03, 7.495], [3.7, 4.808, 10.331], [6.007, 10.188, 4.22], [1.633, 2.611, 4.173], [10.837, 1.133, 5.891], [10.609, 1.414, 2.703], [9.268, 8.443, 6.024], [8.714, 5.054, 10.014], [8.266, 2.048, 9.644], [2.028, 8.871, 11.201], [10.051, 7.604, 8.742], [3.328, 6.782, 0.929], [3.1, 2.966, 6.431], [6.408, 10.877, 10.171], [10.218, 3.472, 8.365], [8.142, 0.776, 0.88], [5.602, 6.325, 9.035]], "Sr": [[7.804, 7.476, 9.776], [0.782, 6.534, 1.068], [10.772, 2.678, 10.72], [0.76, 10.756, 1.508], [3.8, 1.376, 8.091], [3.14, 7.175, 9.693], [0.405, 3.387, 6.248], [3.702, 9.958, 4.663], [6.564, 10.29, 1.858], [8.866, 1.117, 7.266]]}}, "run_times": ["melt and quench on the learned potential PET-MAD-S 1.6 (with VASP's single points, to correct its pressure), 6 runs (97 to 104 atoms): 8,535 to 11,217 s each on 4 vCPUs (AMD EPYC).", "r²SCAN+rVV10 relaxation in VASP, 6 runs (97 to 104 atoms): 1,278 to 5,784 s each on 16 vCPUs (AMD EPYC, Intel Xeon).", "r²SCAN response to a field in VASP, 4 runs (99 to 104 atoms): 1,609 to 2,867 s each on 16 vCPUs (AMD EPYC, Intel Xeon).", "r²SCAN+rVV10 force constants in VASP, 4 runs (99 to 104 atoms): 974 to 1,330 s each on 16 vCPUs (AMD EPYC).", "r²SCAN+rVV10 elastic constants in VASP, 6 runs (97 to 104 atoms): 1,263 to 3,114 s each on 16 vCPUs (AMD EPYC, Intel Xeon).", "HSE06 levels in VASP, 4 runs (99 to 104 atoms): 453 to 728 s each on 16 vCPUs (AMD EPYC).", "r²SCAN optical spectrum in VASP, 4 runs (99 to 104 atoms): 975 to 1,213 s each on 16 vCPUs (AMD EPYC, Intel Xeon)."]}